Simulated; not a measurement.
{"formula": "LaO(OH)", "space_group": "P2_1/m", "property": "relaxed structure and formation energy", "method": {"name": "r²SCAN", "program": "dft", "known_error": "On oxides and halides in our tests, it missed measured formation enthalpies by 0.07 eV per atom and volumes by 1% on average. Its competing phases and elements may have used any of our builds. Put on one zero, their energies agreed within 0.13 meV per atom in nine of ten, but about one magnetic run in fifty ended in another state."}, "notes": ["A learned potential took the relaxation's first steps, and DFT finished it. No distortion of lower symmetry was looked for, except any that an order of spins or orbitals brings, so the crystal may be unstable against one.", "The hull is built from a list of measured and predicted phases of these elements, in the same method. Most of those were relaxed by a learned potential and then loosely by DFT, which in a few left the potential's cell as it was.", "The formation energy leaves out zero-point energy, which matters with so much hydrogen.", "A label such as O1 counts that element's sites, in the structure's order.", "The formation energy is relative to double hcp La, O₂ molecules and H₂ molecules.", "The relaxed crystal is itself among the listed phases, one from the Materials Project.", "The gap in r²SCAN is typically 20 to 30% too narrow, by our tests."], "values": {"formation_energy_eV_per_atom": -2.778, "energy_above_hull_meV_per_atom": 0, "cohesive_energy_eV_per_atom": 5.76, "band_gap_eV": 4.4, "gap_is_direct": false, "least_direct_gap_eV": 4.6, "density_g_per_cm3": 5.31, "volume_Å3_per_atom": 13.45, "magnetic_order": "none", "dimensions_of_bonding": 3, "is_polar": false, "nearest_neighbours_Å": {"O–H": 0.96, "La–O": 2.4}, "neighbours": {"La": "7 O at 2.40 to 2.63 Å", "O1": "4 La (1 at 2.40 and 3 at 2.43 Å)", "O2": "1 H at 0.96 Å and 3 La (1 at 2.55 and 2 at 2.63 Å)", "H": "1 O at 0.96 Å, facing 2 O at 2.56 Å (O–H···O 122°)"}, "shortest_distances_of_other_pairs_Å": {"La–La": 3.78}, "lowest_mixture_of_other_formulas": [{"formula": "La(OH)3", "space_group": "P6_3/m", "share_of_atoms": 0.583, "formation_energy_eV_per_atom": -2.086, "structure_is_from": "the Materials Project"}, {"formula": "La2O3", "space_group": "P-3m1", "share_of_atoms": 0.417, "formation_energy_eV_per_atom": -3.683, "structure_is_from": "the Materials Project"}], "energy_above_that_mixture_meV_per_atom": -27}, "measured": ["Measured: density 5360 kg/m³ (monoclinic).", "Measured: density 5.36 g/cm³ (monoclinic)."], "structure": {"cell": {"a": 4.449, "b": 3.943, "c": 6.426, "beta": 107.35}, "sites": [["La", "2e", 0.1697, 0.25, 0.3072], ["O", "2e", 0.7403, 0.25, 0.4623], ["O", "2e", 0.7422, 0.25, 0.9399], ["H", "2e", 0.5218, 0.25, 0.9297]], "relaxed_in": "r²SCAN", "before_relaxation": {"source": "a calculated one from the Materials Project", "space_group": "P2_1/m", "cell": {"a": 4.441, "b": 3.935, "c": 6.414, "beta": 107.49}, "sites": [["La", "2e", 0.1691, 0.25, 0.3068], ["O", "2e", 0.7401, 0.25, 0.462], ["O", "2e", 0.7407, 0.25, 0.9393], ["H", "2e", 0.5185, 0.25, 0.9272]]}}, "notes_on_the_results": {"notes": ["Through its 7 O, La shares edges with 8 La, and corners with 2 La.", "Another structure of this formula, one built by analogy with a form of NdO₂H, in space group P2_1, lies 2 meV per atom below the crystal, which counts as a tie, and has nearly the same volume.", "No moments survive from a start with parallel spins.", "The band gap is indirect, from the zone-boundary point k = (0, 0, 0.5) to Γ. The least direct gap lies at Γ. Here k is in the reciprocal axes of the conventional cell."]}, "run_times": {"relaxation_and_ground_state": ["The learned potential PET-MAD, first guess at the structure, which DFT may not use (8 atoms): 17 s on 4 vCPUs (AMD EPYC).", "r²SCAN single point, 2 runs (8 atoms): 8 s (90 k-points, spin-polarised) and 14 s (350 k-points) on 4 vCPUs (Intel Xeon Platinum 8488C).", "r²SCAN relaxation (8 atoms, 90 k-points, 6 steps): 10 s on 4 vCPUs (Intel Xeon 6975P-C).", "r²SCAN single point with band energies, 3 runs (8 atoms, 80 k-points): from 3 s (bands at 20 k-points) to 11 s (bands at 180 k-points) on 4 vCPUs, summing to 21 s.", "Together these used 4.7 vCPU-minutes."]}}